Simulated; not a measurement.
{"material": "amorphous Zn₇₃Hf₁₉In₈ oxide", "nominal_atomic_percent": {"Hf": 8.52, "In": 3.59, "O": 55.16, "Zn": 32.74}, "how_its_cells_were_made": "The learned potential PET-MAD-S 1.6 cooled 6 melts of about 99 atoms (starting temperature 3600 to 4300 K) at 83 to 240 K/ps, with its pressure corrected to DFT's, to 45% of their starting temperature, and then to 300 K in a few ps. VASP, in r²SCAN+rVV10 without spin, then relaxed each glass's atoms and volume at 0 K. Springs kept the hot anions from pairing. So fast a quench leaves more disorder than a real glass has, and the composition may really crystallise or unmix.", "cell": "Number 5 of 6. One cell's values scatter about the glass's.", "atoms_in_the_cell": {"Hf": 9, "In": 4, "O": 57, "Zn": 33}, "structure": {"method": "A learned potential's quench, last relaxed in r²SCAN+rVV10 by our DFT code.", "cubic_cell_side_angstrom": 10.873, "positions_angstrom": {"Hf": [[0.64, 2.61, 9.5], [9.47, 10.13, 8.14], [8.35, 6.48, 7.09], [3.81, 5.26, 8.22], [6.44, 0.49, 7.96], [2.15, 10.44, 2.08], [3.45, 7.49, 0.51], [8.82, 2.61, 8.18], [2.83, 4.26, 0.46]], "In": [[6.58, 7.15, 2.59], [8.72, 4.98, 3.83], [0.39, 5.15, 6.82], [7.55, 9.17, 5.43]], "O": [[2.36, 3.82, 9.16], [10.19, 4.3, 2.39], [0.98, 6.67, 3.52], [7.5, 0.34, 4.11], [2.72, 8.47, 2.03], [10.55, 9.24, 9.5], [9.68, 5.93, 5.5], [1.88, 1.05, 9.08], [8.38, 0.89, 7.19], [1.96, 6.05, 0.67], [4.18, 5.63, 10.24], [9.43, 1.77, 1.62], [4.98, 8.58, 10.33], [6.53, 5.46, 3.79], [3.18, 9.59, 7.46], [8.82, 6.87, 2.82], [8.68, 9.62, 1.03], [6.92, 4.1, 0.94], [5.77, 1.97, 6.57], [7.81, 3.13, 3.88], [2.93, 4.19, 2.46], [1.5, 4.15, 5.4], [8.82, 8.52, 7.07], [7.49, 9.99, 9.08], [10.18, 6.53, 0.14], [3.96, 7.49, 5.0], [4.02, 0.17, 3.08], [6.66, 8.93, 3.51], [10.55, 1.46, 4.5], [4.27, 2.67, 0.52], [6.86, 7.12, 5.96], [8.08, 4.24, 7.17], [5.98, 9.94, 6.57], [4.8, 0.64, 9.15], [7.17, 2.14, 9.19], [1.15, 3.11, 0.49], [2.17, 8.2, 9.79], [1.89, 1.5, 2.84], [9.54, 3.67, 9.91], [2.63, 1.58, 6.06], [4.8, 6.56, 1.69], [1.67, 9.8, 4.13], [0.14, 10.51, 6.88], [2.06, 6.09, 7.58], [4.98, 3.62, 8.78], [4.63, 4.65, 6.38], [7.41, 6.25, 8.89], [3.1, 10.51, 0.27], [9.99, 1.12, 9.38], [10.83, 3.13, 7.56], [9.46, 9.22, 4.37], [0.5, 10.55, 1.05], [6.29, 0.16, 1.12], [5.0, 2.73, 3.93], [4.6, 7.11, 7.9], [10.17, 6.28, 8.23], [7.15, 7.37, 0.53]], "Zn": [[6.6, 1.88, 4.86], [6.01, 3.03, 10.42], [0.35, 2.47, 2.28], [3.61, 2.17, 9.03], [4.63, 8.6, 6.38], [2.54, 7.86, 7.86], [5.3, 6.1, 5.2], [6.01, 5.76, 0.26], [4.69, 0.71, 0.4], [10.21, 7.47, 4.14], [8.43, 9.87, 2.85], [0.35, 7.4, 9.59], [6.17, 3.81, 2.8], [4.06, 2.89, 5.69], [3.64, 2.32, 2.62], [9.05, 5.56, 9.78], [8.94, 1.61, 3.51], [1.29, 10.17, 10.16], [6.08, 7.59, 9.11], [6.87, 9.52, 0.07], [6.23, 3.75, 7.28], [1.89, 4.98, 3.78], [10.85, 10.46, 4.95], [3.84, 9.8, 9.33], [2.87, 0.43, 4.6], [5.85, 10.63, 2.95], [1.91, 0.17, 7.31], [9.66, 0.29, 0.37], [0.78, 2.4, 5.67], [2.5, 7.94, 3.9], [9.03, 7.75, 0.96], [0.29, 5.89, 1.71], [8.88, 3.49, 0.94]]}}, "density": {"method": "The volume that VASP's r²SCAN+rVV10 gave after the learned potential's quench.", "known_error": "It was 4% from the measured density (root mean square) in 45 oxide glasses and dense films.", "g_per_cm3": 6.63}, "thermal_conductivity": {"method": "Calculated by the harmonic theory of Allen and Feldman, in r²SCAN+rVV10 without spin, by our plane-wave PAW DFT code. That relaxed the cell's atoms again at its volume, to 0.003 eV/Å, and found its force constants by perturbation theory, at 500 eV and Γ. They were interpolated to 4×4×4 wavevectors, with the long-ranged forces of the Born charges. A mode's diffusivity sums its couplings to the others by the heat flux, and we gave that sum's delta function a Gaussian's standard deviation of 0.89 meV, which is four spacings of the lower half of the modes. The modes have Bose–Einstein statistics, and the structure is frozen at every temperature. Anharmonicity, the long free paths of sound waves, any electrons' heat and a film's interfaces are left out.", "known_error": "It usually reads low, and it failed its check on films. For about 55 bulk oxide glasses at room temperature, it gave a median 0.8 of the measured value, and 0.65 to 1.1 for eight in ten. About a quarter of those were measured as diffusivities, which we multiplied by our own heat capacities. For 19 oxide and nitride films the median was 0.8 too, but that range was 0.5 to 1.6, and it predicted the changes between one laboratory's films no better than assuming none. In–Zn and In–Ga–Zn oxides read 0.45 to 0.75, and no oxide of Hf or Zr could be checked. Other temperatures are nearly unchecked, and the cold values can be much lower still, as Si₃N₄'s was at 100 K.", "at_300_k_w_per_m_k": 0.751, "along_x_y_and_z_at_300_k_w_per_m_k": [0.779, 0.756, 0.716], "by_temperature_w_per_m_k": {"100 K": 0.437, "150 K": 0.565, "200 K": 0.651, "250 K": 0.71, "300 K": 0.751, "400 K": 0.799, "500 K": 0.825, "600 K": 0.841}}, "dielectric_response": {"method": "Perturbation theory in r²SCAN+rVV10 by our DFT code, on a shifted 2×2×2 mesh, with the ions' part from the harmonic modes at Γ. One soft mode can dominate that part in a cell.", "known_error": "These weren't themselves checked against measurements. In 356 oxide cells both constants were a median 2% above those of a method in VASP, whose static constant erred by about 25% against measured oxides. That one was 1.6 to 1.8 times too high for five of nine films with much La or Zr, and only 0.4 to 0.6 of the four highest measured constants, those of Nb₂O₅, SrTa₂O₆, LaLuO₃ and a bismuth borate.", "electronic_dielectric_constant": 4.19, "static_dielectric_constant": 17.8, "mean_born_charges_e": {"Hf": 4.83, "In": 3.2, "O": -2.22, "Zn": 2.12}}, "notes_on_the_results": {"remarks": ["1 of the 6 melts showed Bragg peaks at first, and ended amorphous only when cooled again, faster."]}, "run_times": ["r²SCAN+rVV10 relaxation, perturbation theory with a field and Allen–Feldman sums in our DFT code (103 atoms): 835 s on 16 vCPUs (AMD EPYC)."]}